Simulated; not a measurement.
{"formula": "HfZrMoPt", "space_group": "P4mm", "property": "plasma frequency and Fermi velocity", "method": {"name": "r²SCAN", "program": "The DFT code and BoltzTraP2 26.3.1", "known_error": "In our tests on 28 metals, its plasma frequencies missed the measured ones by 13% in the median and were mostly too high, most of all in the magnets Fe and FeSn, at 1.7 and 2.6 times the measured."}, "notes": ["BoltzTraP2 interpolated the bands from 256 irreducible k-points. The sums over the Fermi surface are at 300 K, without spin–orbit coupling. The plasma frequency is Drude's, unscreened. All electrons are taken to have one mean free path λ, which isn't calculated. Correlations that make electrons heavier are left out."], "structure": {"cell": {"a": 3.349, "c": 6.509}, "sites": [["Hf", "1a", 0, 0, 0], ["Zr", "1a", 0, 0, 0.4882], ["Mo", "1b", 0.5, 0.5, 0.2433], ["Pt", "1b", 0.5, 0.5, 0.7484]], "relaxed_in": "r²SCAN", "starting_structure": "a calculated one from the Alexandria database"}, "values": {"plasma_frequency_eV": 4.64, "rms_fermi_velocity_1e5_m_per_s": 4.85, "resistivity_times_mean_free_path_1e-16_ohm_m2": 12.7, "lowest_plasma_frequency_eV": 4.0, "highest_plasma_frequency_eV": 4.93, "resistivity_times_mean_free_path_along_best_axis_1e-16_ohm_m2": 11.0, "resistivity_times_mean_free_path_along_worst_axis_1e-16_ohm_m2": 18.4}, "ground_state": {"method": "r²SCAN", "program": "dft", "energy_above_hull_meV_per_atom": 32, "magnetic_order": "none"}, "notes_on_the_results": {"notes": ["The plasma frequency is 4.93 eV in the ab plane and 4.00 along c, with a root mean square of 4.64. On their own k-mesh, these sums have 0.64 states per eV and atom at the Fermi level.", "The resistivity times λ is 11.0 × 10⁻¹⁶ Ω m² in the ab plane and 18.4 along c, with a harmonic mean of 12.7."]}, "run_times": {"this_property": ["r²SCAN single point with band energies, 3 runs (4 atoms, 576 k-points): from 13 s (bands at 105 k-points) to 27 s (bands at 320 k-points) on 4 vCPUs (AMD EPYC), summing to 59 s.", "BoltzTraP2, band interpolation and Boltzmann transport, 2 runs (4 atoms, 5 bands): 8 s (105 irreducible k-points) and 8 s (256 irreducible k-points) on 4 vCPUs (Intel Xeon).", "Together these used 5.0 vCPU-minutes."]}}